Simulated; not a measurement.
{"formula": "Ti2Ir3Al", "space_group": "Cmmm", "property": "orbital make-up of the electronic states", "method": {"name": "r²SCAN, with Löwdin's projections of the states", "program": "our DFT code", "known_error": "In our tests on 61 crystals, our DFT code and VASP agreed within 0.05 eV on a centre and 1 point on a share nine times in ten, but another choice of orbitals often changes a share by 10 to 60% of itself, and typically moves a centre by 0.1 eV, or by 0.3 for an early metal's d and 0.7 for a metal's p."}, "notes": ["Our DFT code projects the states on free atoms' orbitals, made orthogonal by Löwdin's method, and our own script averages over energy, so counts and shares are approximate.", "A shell's centre is the mean energy of the middle 80% of its filled states, over all its element's atoms, and its marks are the means around their 10% and 90% points. Its count includes its share of the bonds, so a formally empty shell has one too.", "Energies are from the Fermi level, and states are counted down to −12 eV, or −17 for Ti 3d and Al 3p. A shell may have gaps between its marks, so its centre is a mean and needn't be a level. Weight in a distant band can pull a mark far out, and the centre too.", "Densities of states are of both spins, and are converged to about 5%, except beside narrow peaks and in dips. Those at the Fermi level are averaged over about 0.1 eV, so beside a steep edge they take in its tail.", "The rest of the states lies in shells that aren't named, such as most elements' outer s, or in no orbital, as between the atoms. Most metals' empty p shells aren't projected on, so their neighbours' counts and shares take in part of that weight.", "These states are calculated without spin–orbit coupling, which would split Ir 5d."], "values": {"filled_shells": {"Ti 3d": {"electrons_per_atom": 2.8, "centre_eV": -3.34, "lower_mark_eV": -5.8, "upper_mark_eV": -0.5}, "Ir 5d": {"electrons_per_atom": 8.0, "centre_eV": -3.89, "lower_mark_eV": -5.9, "upper_mark_eV": -1.9}, "Al 3p": {"electrons_per_atom": 2.3, "centre_eV": -4.93, "lower_mark_eV": -7.9, "upper_mark_eV": -1.7}}, "states_at_the_fermi_level_per_eV_per_atom": 0.86, "mean_states_per_eV_per_atom_in_ranges_from_the_fermi_level": {"−1.5 to 0 eV": 0.33, "−0.3 to 0 eV": 0.81, "0 to 0.3 eV": 0.89, "0 to 1.5 eV": 1.21}, "shares_at_the_fermi_level_percent": {"Ti 3d": 45, "Ir 5d": 41, "Al 3p": 3, "the rest": 11}, "states_at_the_fermi_level_per_eV_per_atom_of_its_element": {"Ti 3d": 1.16, "Ir 5d": 0.7, "Al 3p": 0.15}}, "structure": {"cell": {"a": 4.441, "b": 13.402, "c": 5.849}, "sites": [["Ti", "2a", 0, 0, 0], ["Ti", "2d", 0, 0, 0.5], ["Ti", "4i", 0, 0.3354, 0], ["Ir", "4l", 0, 0.5, 0.2492], ["Ir", "8n", 0, 0.1724, 0.2525], ["Al", "4j", 0, 0.3362, 0.5]], "relaxed_in": "r²SCAN", "starting_structure": "a calculated one from the Alexandria database"}, "ground_state": {"method": "r²SCAN", "program": "our DFT code", "energy_above_hull_meV_per_atom": 100, "magnetic_order": "none"}, "notes_on_the_results": {"notes": ["Within 1.5 eV of the Fermi level the density of states, per eV and atom and averaged over about 0.1 eV, is highest (1.52) at +1.30 eV. Within 1.5 eV of the Fermi level it is lowest (0.071) at −0.80 eV."]}, "run_times": {"this_property": ["Our DFT code, r²SCAN single point with density of states (12 atoms, 486 k-points, 2,816-point k-mesh for the density of states): 41 s on 16 vCPUs (AMD EPYC)."]}}